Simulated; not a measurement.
{"formula": "CaMg2Sb2", "space_group": "P-3m1", "property": "Seebeck coefficient against doping and temperature", "of": {"carriers": "electrons"}, "method": {"name": "Boltzmann equation at a constant relaxation time, on r²SCAN's bands with spin–orbit coupling and without rVV10", "program": "The DFT code and BoltzTraP2 26.3.1"}, "notes": ["BoltzTraP2 interpolated the bands from 266 k-points that symmetry leaves distinct, and misses further points near the edges by about 1 meV.", "Each mass is that of one parabolic band with as many electrons and the same conductivity or Seebeck coefficient. Those are of the electrons alone, and count the undoped crystal's own among them.", "The values without an axis are for grains of all orientations side by side.", "While one sign of carrier conducts, the coefficient depends on how the relaxation time changes with energy, and not on its length. The second set of values has scattering in proportion to the density of states, which in doped crystals missed measurements by more, nearly always falling short, and sometimes had the wrong sign.", "The highest power factor is sought among the dopings of 10¹⁷ to 10²¹ per cm³ that give the coefficient the carriers' own sign, and leave the Fermi level within 0.5 eV of the gap.", "Doping only moves the Fermi level in the static crystal's bands, which is crude at 10²¹ per cm³. Phonon drag and polarons are left out, and whether the crystal can be so doped or so heated isn't calculated.", "The remaining notes are on the crystal's structure and ground state.", "Without spin–orbit coupling, a narrow gap in r²SCAN+rVV10 of a compound of Sb, Te, Hg or Tl can be too wide as well as too narrow.", "With spin–orbit coupling a gap in r²SCAN+rVV10 is usually too narrow, so it needn't be nearer the real one than the gap without."], "caution": "Some of these results are doubtful; see the notes after them.", "structure": {"cell": {"a": 4.647, "c": 7.523}, "sites": [["Ca", "1a", 0, 0, 0], ["Mg", "2d", "1/3", "2/3", 0.3687], ["Sb", "2d", "1/3", "2/3", 0.7548]], "relaxed_in": "r²SCAN+rVV10", "starting_structure": "a measured one from the Crystallography Open Database"}, "values": {"net_doping_per_cm3": [1e+18, 1e+19, 1e+20, 1e+21], "seebeck_coefficient_microvolt_per_K": {"300 K": [-508, -312, -137, -37], "600 K": [-603, -406, -216, -69], "900 K": [-635, -459, -265, -96]}, "seebeck_coefficient_with_scattering_by_density_of_states_microvolt_per_K": {"300 K": [-452, -259, -94, -23], "600 K": [-547, -350, -166, -43], "900 K": [-532, -404, -214, -64]}, "seebeck_coefficient_by_axis_microvolt_per_K": {"a": {"300 K": [-508, -313, -137, -36], "600 K": [-603, -406, -216, -69], "900 K": [-643, -459, -265, -97]}, "c": {"300 K": [-501, -305, -130, -46], "600 K": [-601, -404, -216, -72], "900 K": [-543, -458, -266, -89]}}, "conductivity_over_relaxation_time_1e18_per_ohm_m_s": {"300 K": [0.086, 0.85, 8.3, 73], "600 K": [0.081, 0.81, 8.0, 71], "900 K": [0.08, 0.77, 7.6, 69]}, "conductivity_over_relaxation_time_by_axis_1e18_per_ohm_m_s": {"a": {"300 K": [0.12, 1.2, 11, 100], "600 K": [0.11, 1.1, 11, 98], "900 K": [0.11, 1.1, 11, 95]}, "c": {"300 K": [0.022, 0.22, 2.0, 19], "600 K": [0.02, 0.2, 1.9, 19], "900 K": [0.021, 0.19, 1.9, 17]}}, "undoped_seebeck_coefficient_microvolt_per_K": {"600 K": -146, "900 K": -150}, "undoped_seebeck_coefficient_with_scattering_by_density_of_states_microvolt_per_K": {"600 K": 507, "900 K": 276}, "undoped_seebeck_coefficient_by_axis_microvolt_per_K": {"a": {"600 K": -471, "900 K": -347}, "c": {"600 K": 655, "900 K": 430}}, "undoped_conductivity_over_relaxation_time_1e18_per_ohm_m_s": {"600 K": 0.00038, "900 K": 0.018}, "undoped_conductivity_over_relaxation_time_by_axis_1e18_per_ohm_m_s": {"a": {"600 K": 0.0004, "900 K": 0.021}, "c": {"600 K": 0.00033, "900 K": 0.014}}, "undoped_carriers_of_each_sign_per_cm3": {"600 K": 2500000000000000.0, "900 K": 1.3e+17}, "fermi_level_above_the_conduction_band_bottom_eV": {"300 K": [-0.09, -0.02, 0.06, 0.29], "600 K": [-0.23, -0.11, 0.03, 0.28], "900 K": [-0.4, -0.22, -0.03, 0.27]}, "conductivity_mass_in_electron_masses": {"300 K": [0.33, 0.33, 0.34, 0.39], "600 K": [0.35, 0.35, 0.35, 0.39], "900 K": [0.36, 0.36, 0.37, 0.41]}, "seebeck_mass_in_electron_masses": {"300 K": [1.1, 1.1, 1.2, 1.2], "600 K": [1.2, 1.2, 1.2, 1.2], "900 K": [1.2, 1.2, 1.2, 1.1]}, "highest_power_factor_over_relaxation_time_1e10_W_per_m_K2_s": {"300 K": 16, "600 K": 44, "900 K": 74}, "doping_at_that_power_factor_per_cm3": {"300 K": 1e+20, "600 K": 3e+20, "900 K": 4e+20}, "seebeck_coefficient_at_that_power_factor_microvolt_per_K": {"300 K": -122, "600 K": -134, "900 K": -150}, "gap_of_these_bands_eV": 1.0}, "ground_state": {"method": "r²SCAN+rVV10", "program": "dft", "energy_above_hull_meV_per_atom": 0, "magnetic_order": "none"}, "notes_on_the_results": {"notes": ["The undoped crystal's own electrons and holes change the coefficient by 10 μV/K or more up to 10¹⁸ per cm³ at 900 K, and the second set's often at heavier doping and lower temperature too. Those values hang on the gap, and on giving electrons and holes the same relaxation time. r²SCAN usually makes a gap too narrow. HSE06 gives these bands a gap of 1.14 eV.", "The bands have a gap of 1.00 eV, against a gap of 1.16 eV without spin–orbit coupling.", "Within 0.3 eV of their bottom, the conduction bands have minima at M (3 valleys). Valleys with a barrier of under 15 meV between them count as one.", "The undoped values hang on the gap, and the coefficient above all on the assumption that electrons and holes have the same relaxation time. At 600 and 900 K the two sets disagree even in its sign, so the bands alone don't settle it. At 600 K they hold only for a perfect crystal, since a real one's defects can outnumber so few carriers. At 300 K the gap is too wide for the sums to give them."], "on_the_method": {"known_error": "In our only tests with gaps over 1 eV in r²SCAN, on three oxides and TiCoSb, whose gaps reach 2.2 eV, it fell short of all 14 measured coefficients, typically by a third."}}, "run_times": {"this_property": ["r²SCAN single point, 2 runs (5 atoms): 6 s (75 k-points) and 7 s (320 k-points) on 4 vCPUs (AMD EPYC).", "r²SCAN single point with band energies, 2 runs (5 atoms, 75 k-points): 6 s (bands at 21 k-points) and 8 s (bands at 68 k-points) on 4 vCPUs (AMD EPYC).", "r²SCAN+SOC single point with band energies, 2 runs (5 atoms, 75 k-points): 8 s (bands at 4 k-points) and 16 s (bands at 40 k-points) on 4 vCPUs (AMD EPYC).", "r²SCAN+SOC single point with band energies, 2 runs (5 atoms, 75 k-points): 19 s (bands at 124 k-points) and 19 s (bands at 138 k-points) on 16 vCPUs (AMD EPYC).", "BoltzTraP2, band interpolation and Boltzmann transport (5 atoms, 7 bands, 266 irreducible k-points): 23 s on 4 vCPUs (Intel Xeon).", "BoltzTraP2, band interpolation and search for valleys (5 atoms, 7 bands, 266 irreducible k-points): 22 s on 4 vCPUs (Intel Xeon).", "Together these used 17 vCPU-minutes."]}}